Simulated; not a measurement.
{"formula": "ScPSe4", "space_group": "P-1", "property": "Bader charges", "method": {"name": "r²SCAN+rVV10, with Bader's analysis of the density", "program": "our DFT code", "known_error": "In our tests on over 100 crystals, our DFT code's and VASP's mean charges of an element differed by 0.01 e in the median, and by about 0.3 e at most, in perchlorates, where our DFT code's match a calculation with all the electrons."}, "notes": ["Sites are numbered by element in the order of the structure's list, and are given only where an element's atoms differ by 0.05 e or more.", "A Bader charge is not an oxidation state: in a salt it's usually smaller, and in an alloy it also counts how the atoms share the space.", "Our own script averages the atoms' charges, and gives any maximum of the density on a bond between two like atoms of a non-metal or metalloid to those atoms.", "The remaining notes are on the crystal's structure and ground state.", "The gap in r²SCAN+rVV10 is typically 20 to 30% too narrow, by our tests."], "structure": {"cell": {"a": 6.527, "b": 6.796, "c": 6.942, "alpha": 84.5, "beta": 88.75, "gamma": 80.76}, "sites": [["Sc", "2i", 0.2047, 0.1929, 0.0652], ["P", "2i", 0.3113, 0.7704, 0.8079], ["Se", "2i", 0.0732, 0.0416, 0.7411], ["Se", "2i", 0.1122, 0.54, 0.7774], ["Se", "2i", 0.4127, 0.2597, 0.3739], ["Se", "2i", 0.4082, 0.7809, 0.1107]], "relaxed_in": "r²SCAN+rVV10", "starting_structure": "a calculated one from the Alexandria database"}, "values": {"mean_charges_e": {"Sc": 1.79, "P": 0.51, "Se": -0.57}, "charges_of_unlike_sites_e": {"Se1": -0.61, "Se2": -0.6, "Se3": -0.49, "Se4": -0.59}, "mean_basin_volumes_Å3": {"Sc": 11.2, "P": 14.5, "Se": 31.4}}, "ground_state": {"method": "r²SCAN+rVV10", "program": "our DFT code", "energy_above_hull_meV_per_atom": 0, "magnetic_order": "none"}, "run_times": {"this_property": ["Our DFT code, r²SCAN+rVV10 single point with Bader charges (12 atoms, 144 k-points): 17 s on 16 vCPUs (AMD EPYC)."]}}